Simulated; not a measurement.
{"formula": "Ba2HfTcO6", "space_group": "Fm-3m", "property": "effective masses", "method": {"name": "r²SCAN without spin–orbit coupling or phonons, as the bare bands' conductivity masses, averaged over each edge's carriers at 300 K", "program": "The DFT code and BoltzTraP2 26.3.1", "known_error": "We have no test on magnets, whose masses depend strongly on the functional."}, "notes": ["The distance to the next band is the least at one k-point, among the states within 0.1 eV of the edge.", "The masses are averaged over magnetic domains.", "The moments are held in their order, which a real crystal may have lost at 300 K. Another order, even of nearly the same energy, can halve or double a heavy mass.", "The remaining notes are on the crystal's structure and ground state.", "r²SCAN can choose the wrong magnetic order, or give one to a crystal that really has none."], "caution": "Some of these results are doubtful; see the notes after them.", "structure": {"cell": {"a": 8.212}, "sites": [["Ba", "8c", 0.25, 0.25, 0.25], ["Hf", "4a", 0, 0, 0], ["Tc", "4b", 0.5, 0.5, 0.5], ["O", "24e", 0.2534, 0, 0]], "relaxed_in": "r²SCAN", "starting_structure": "a calculated one from the Alexandria database"}, "values": {"electron_mass_mₑ": 0.66, "electron_density_of_states_mass_mₑ": 1.7, "effective_density_of_conduction_states_at_300_K_per_cm3": 5.7e+19, "distance_to_the_next_conduction_band_of_its_spin_eV": 0.65, "hole_mass_mₑ": 2.1, "hole_density_of_states_mass_mₑ": 3.4, "effective_density_of_valence_states_at_300_K_per_cm3": 1.6e+20, "distance_to_the_next_valence_band_of_its_spin_eV": 0.35}, "ground_state": {"method": "r²SCAN", "program": "dft", "energy_above_hull_meV_per_atom": 0, "magnetic_order": "antiferromagnetic"}, "notes_on_the_results": {"notes": ["The gap of these bands, 1.05 eV, is well under HSE06's, 2.29, so their edges may be other states than the real ones, or have other shapes.", "The magnetic cell is twice as large as the crystal's primitive cell. That folds the bands, so the next band can be the same one, brought from another wavevector.", "The remaining notes are on the crystal's structure and ground state.", "Without a U, the gap in r²SCAN of a compound with moments on an open d shell can be several times too narrow."]}, "run_times": {"this_property": ["r²SCAN single point with band energies, 6 runs (20 atoms, 150 k-points, spin-polarised): from 9 s (bands at 1 k-point) to 55 s (bands at 320 k-points) on 16 vCPUs, summing to 3.3 min.", "BoltzTraP2, band interpolation and Boltzmann transport (20 atoms, 8 bands, 327 irreducible k-points): 6 s on 4 vCPUs (AMD EPYC).", "Together these used 53 vCPU-minutes."]}}